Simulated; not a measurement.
{"formula": "AgInGeTe4", "space_group": "I-4", "property": "self-trapping of a carrier as a small polaron", "of": {"carrier": "hole"}, "method": {"name": "r²SCAN+rVV10 supercell at one k-point, searched from several distortions in PBEsol, with the carrier's self-interaction avoided by taking its energy from an orbital of the distorted, neutral cell and its forces from a run with a twentieth of it", "program": "VASP 6.6.1, with our DFT code for the permittivities", "known_error": "In 34 cases in oxides and halides, of which only three were free holes, it agreed with measurement on whether a carrier traps itself."}, "notes": ["A starting distortion around a single atom was calculated for Te, and for no other element.", "The values leave out spin–orbit coupling.", "The remaining notes are on the crystal's structure and ground state.", "r²SCAN+rVV10 puts Cu's and Ag's filled d levels too high, so such a compound's gap is typically 0.6 to 1.1 eV too narrow, and can close.", "With spin–orbit coupling a gap in r²SCAN+rVV10 is usually too narrow, so it needn't be nearer the real one than the gap without."], "values": {"trapping_energy_eV": 0.0}, "structure": {"cell": {"a": 6.145, "c": 11.901}, "sites": [["Ag", "2a", 0, 0, 0], ["In", "2c", 0, 0.5, 0.25], ["Ge", "2b", 0, 0, 0.5], ["Te", "8g", 0.2054, 0.2677, 0.6329]], "relaxed_in": "r²SCAN+rVV10", "starting_structure": "a guess, made by putting other elements into another crystal's structure, and relaxing or resizing it with learned potentials"}, "ground_state": {"method": "r²SCAN+rVV10", "program": "our DFT code", "energy_above_hull_meV_per_atom": 0, "magnetic_order": "none"}, "notes_on_the_results": {"notes": ["The supercell has 56 atoms, and its images lie 12.3 Å apart. In that cell, at one mean-value k-point, away from Γ, VASP relaxed three starting distortions with PBEsol, in which none bound the hole, and then the likeliest of them with r²SCAN+rVV10. In r²SCAN+rVV10, at that k-point, the undistorted cell's highest filled orbital is 78% on Te and 15% on Ag, counting only what lies within spheres about the atoms.", "No self-trapped hole was found. From the likeliest starting structure it spread too far to count as localised in both functionals, even when the forces that it exerts on the atoms were artificially increased. So the trapping energy is given as 0. A large polaron, wider than the cell, isn't ruled out."]}, "run_times": {"this_property": ["Our DFT code, r²SCAN single point, 2 runs (7 atoms): 10 s (4×4×4 k-mesh) and 28 s (200 k-points) on 4 vCPUs (AMD EPYC).", "Our DFT code, r²SCAN single point with band energies, 2 runs (7 atoms, 5×5×5 k-mesh): 14 s (bands at 6 k-points) and 27 s (bands at 87 k-points) on 4 vCPUs (AMD EPYC).", "Our DFT code, r²SCAN DFPT Γ-point phonons, permittivity and Born charges with their ground state (7 atoms, 5×5×5 k-mesh, 7×7×7 k-mesh for the density and further k-points of its own for the field's response): 2.8 min on 16 vCPUs (AMD EPYC)."]}}